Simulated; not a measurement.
{"formula": "IrCu6Zn10", "space_group": "P-31m", "property": "optical response and colour of a metal", "method": {"name": "r²SCAN", "program": "dft", "known_error": "In our tests on 21 metals, its reflectance near 633 nm missed the measured one by 4 percentage points in the median, but by 19 to 28 in copper, TiN and AuAl₂, and in an earlier test by 38 in VN."}, "notes": ["The spectrum is that of independent particles, without local fields or spin–orbit coupling. The free electrons' damping isn't calculated, but taken as 0.1 eV. The transitions between bands are smeared by 0.1 eV, and their lifetimes, which would smooth peaks and dips, are left out.", "A reflectance is a flat surface's at normal incidence, and the colour is that of its mirror reflection in daylight. They and ε are means over polarisations. The film is free-standing and has that mean ε, and the sunlight is AM1.5G. The sphere is far smaller than the wavelength, and a value for a range is a mean over photon energy.", "r²SCAN puts the filled d bands of Cu too high, so any transitions from them begin too low, in a true metal by some tenths of an eV.", "The lowest plasmon is taken as the first energy at which ε₁ rises through zero with an ε₂ under 2, or under 5 if that zero is sharp. The strongest peak of energy loss can lie far higher. Over 8 eV ε₁ often grazes zero, so the plasmon can be many eV wide, and another zero could have counted. Its energy hasn't been tested against measurement."], "structure": {"cell": {"a": 7.158, "c": 5.042}, "sites": [["Ir", "1a", 0, 0, 0], ["Cu", "6k", 0.362, 0, 0.1811], ["Zn", "2c", "1/3", "2/3", 0], ["Zn", "2d", "1/3", "2/3", 0.5], ["Zn", "6k", 0.2869, 0, 0.6796]], "relaxed_in": "r²SCAN", "starting_structure": "a calculated one from the Alexandria database"}, "values": {"unscreened_plasma_energy_of_free_electrons_eV": 5.49, "least_unscreened_plasma_energy_over_polarisations_eV": 5.17, "polarisation_of_plasmon_and_onset": "along c", "lowest_plasmon_eV": 13.69, "interband_onset_eV": null, "reflectance_percent": {"450 nm": 59, "550 nm": 67, "633 nm": 69, "650 nm": 70}, "permittivity_at_633_nm": {"ε1": -13, "ε2": 19}, "interband_ε2": {"0.5 eV": 138, "0.75 eV": 82, "1 eV": 43, "1.25 eV": 31, "1.5 eV": 25, "2 eV": 18, "3 eV": 13, "5 eV": 6.0}, "plasmonic_quality_−ε1/ε2_at_633_nm": 0.72, "colour_CIELAB": {"L*": 85, "a*": -1, "b*": 7, "C*": 7}, "sunlight_absorbed_by_an_opaque_piece_percent": 27, "daylight_through_a_10_nm_film_percent": 24, "width_of_hyperbolic_range_eV": 0.0, "absorption_of_a_small_sphere_in_water_um2_per_um3": {"400 to 700 nm": 16, "700 to 1350 nm": 3.2}, "mean_interband_ε2_from_800_to_2500_nm": 57}, "ground_state": {"method": "r²SCAN", "program": "dft", "energy_above_hull_meV_per_atom": 102, "magnetic_order": "none"}, "notes_on_the_results": {"notes": ["The free electrons' plasma energy is 5.49 eV (5.2 across c and 6.1 along c). The plasmon is given for light polarised along c, where the crystal conducts best. With the transitions between bands, the lowest plasmon lies at 13.69 eV, where that polarisation's ε₁ rises through zero and ε₂, with the free electrons' part, is 1.1.", "For light polarised along c, the ε₂ of the transitions between bands is already over 1 at 0.3 eV, the lowest energy that is looked at, so no onset is given. A clear window, in which it stays under 1 just above the plasmon, is looked for only where the plasmon lies under 5 eV.", "The absorption of a small sphere of it in water has no strong, clear peak between 0.5 and 5 eV, but rises to 88 μm² per μm³ by 5 eV. The sphere's plasmon needs ε₁ near −3.5 and a small ε₂."]}, "run_times": {"this_property": ["r²SCAN single point with independent-particle optics (17 atoms, 324 k-points, 204 bands, k·p interpolation between the k-points): 3.6 min on 4 vCPUs (Intel Xeon)."]}}